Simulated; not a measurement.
{"formula": "Sc2MgO", "space_group": "R-3m", "property": "surface energy and work function", "of": {"face": "(1 0 -1 4)", "termination": "Sc, with MgO at 0.31 Å beneath it as cut"}, "method": {"name": "r²SCAN on a slab", "program": "dft", "known_error": "In our r²SCAN tests, work functions were 0.2 eV too low on average and up to 0.7 (37 faces of 16 crystals), and five elements' mean surface energies within 21% of measurement; compounds' are untested."}, "notes": ["The surface stress is rough: in our test on one face of a metal, it went from 0.8 to 1.9 N/m with the mesh and the thickness.", "The cut breaks 21.9 Sc–Sc (3.05 to 3.23 Å), 7.3 Mg–Mg (3.23 Å), 7.3 Sc–Mg (3.21 Å) and 7.3 Sc–O (2.22 Å) bonds per nm², for the two new faces together.", "The slab is bare and stoichiometric. A learned potential (PET-OMat) chose its cut and starting positions, from which r²SCAN relaxed it. A reconstruction may have been missed, and no other thickness was tried."], "structure": {"cell": {"a": 3.229, "c": 22.915}, "sites": [["Sc", "6c", 0, 0, 0.2194], ["Mg", "3a", 0, 0, 0], ["O", "3b", 0, 0, 0.5]], "relaxed_in": "r²SCAN", "starting_structure": "a calculated one from the Alexandria database", "slab": {"atoms": 24, "thickness_A": 15.1, "surface_cell": {"a": 3.23, "b": 8.5, "gamma": 90.0}}}, "values": {"surface_energy_J_per_m2": 1.03, "work_function_eV": 3.32, "tensile_surface_stress_averaged_over_directions_N_per_m": 0.8, "outer_atoms_move_out_from_slab_middle_A": {"Sc": -0.14}}, "ground_state": {"method": "r²SCAN", "program": "dft", "energy_above_hull_meV_per_atom": 60, "magnetic_order": "none"}, "run_times": {"this_property": ["The learned potential PET-OMat, first guess at the structure, which DFT may not use (4 atoms): 9 s on 4 vCPUs (AMD EPYC).", "The learned potential PET-OMat, screening and relaxations of candidate slabs, 3 runs (at most 112 atoms): from 20 s (1 face) to 2.1 min (13 faces) on 16 vCPUs (AMD EPYC), summing to 3.1 min.", "r²SCAN relaxation in a fixed cell, 2 runs (cell with vacuum, 5 steps): 9 s (8 atoms, 144 k-points) and 59 s (24 atoms, 60 k-points) on 4 vCPUs (AMD EPYC 9R45).", "r²SCAN relaxation in a fixed cell, 2 runs (cell with vacuum, 5 steps): 39 s (24 atoms, 60 k-points) and 87 s (48 atoms, 36 k-points) on 16 vCPUs (AMD EPYC).", "r²SCAN single point, 4 runs: from 11 s (8 atoms, 289 k-points, cell with vacuum) to 2.8 min (48 atoms, 68 k-points, cell with vacuum) on 4 vCPUs, summing to 6.0 min.", "r²SCAN single point, 2 runs: 26 s (8 atoms, 1,632 k-points) and 64 s (24 atoms, 119 k-points, cell with vacuum) on 16 vCPUs.", "r²SCAN single point, 2 runs (4 atoms): 13 s (2,601 k-points) and 58 s (3,094 k-points) on 4 vCPUs.", "Together these used 2.3 vCPU-hours.", "These runs were for 4 cuts of its faces together."]}}